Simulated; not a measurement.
{"formula": "Sr2Rh3Ge", "space_group": "R-3m", "property": "Bader charges", "method": {"name": "r²SCAN, with Bader's analysis of the density", "program": "our DFT code", "known_error": "In our tests on over 100 crystals, our DFT code's and VASP's mean charges of an element differed by 0.01 e in the median, and by about 0.3 e at most, in perchlorates, where our DFT code's match a calculation with all the electrons."}, "notes": ["A Bader charge is not an oxidation state: in a salt it's usually smaller, and in an alloy it also counts how the atoms share the space.", "Our own script averages the atoms' charges, and gives any maximum of the density on a bond between two like atoms of a non-metal or metalloid to those atoms.", "Electrons between the atoms, as in an electride, count as an atom's unless the density has a maximum there."], "structure": {"cell": {"a": 5.68, "c": 12.229}, "sites": [["Sr", "6c", 0, 0, 0.3725], ["Rh", "9d", 0.5, 0, 0.5], ["Ge", "3a", 0, 0, 0]], "relaxed_in": "r²SCAN", "starting_structure": "a calculated one from the Alexandria database"}, "values": {"mean_charges_e": {"Sr": 1.26, "Rh": -0.77, "Ge": -0.22}, "mean_basin_volumes_Å3": {"Sr": 16.6, "Rh": 20.9, "Ge": 17.9}}, "ground_state": {"method": "r²SCAN", "program": "our DFT code", "energy_above_hull_meV_per_atom": 9, "magnetic_order": "none"}, "run_times": {"this_property": ["Our DFT code, r²SCAN single point with Bader charges (6 atoms, 784 k-points): 16 s on 4 vCPUs (AMD EPYC)."]}}